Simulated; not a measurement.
{"formula": "NiCoF4", "space_group": "Cmmm", "property": "infrared spectrum", "method": {"name": "r²SCAN+U (U = 2.4 eV on Ni and 2.3 eV on Co), from the harmonic vibrations at Γ and the Born charges, with those charges from Berry phases, and with the electronic permittivity in HSE06", "program": "dft", "known_error": "In our tests of r²SCAN on 200 measured infrared and Raman lines of 41 crystals, half of the frequencies were within 1.6% and nine in ten within 7%, soft ones worst, but no intensity was compared with a measurement; none of those tests was on a magnet."}, "notes": ["In our tests HSE06's electronic permittivity was 5% below the measured one in MnO, and 7 to 25% below PBEsol+U's in four oxides.", "By symmetry, the optical modes are 2Ag + 2B1g + B2g + B3g, seen in Raman spectra alone; and 3B1u + 3B2u + 3B3u, seen in infrared spectra alone.", "Only a few kinds of bond are examined in naming a mode's motion, so it may also stretch others.", "The lines are at their harmonic, transverse frequencies. Stability away from Γ wasn't calculated. Intensities are areas, averaged over directions and for a mole of the formula as it's written. A relative one has the largest as 100, and is null where symmetry forbids the line. Brackets give the direction of the field that is absorbed. Only the main shares of the kinetic energy are given.", "The remaining notes are on the crystal's structure and ground state.", "In our tests on five chlorides and bromides, the gap in r²SCAN with a U was up to 1.5 eV too narrow. We have tested no fluoride, whose gap may be several eV too narrow.", "r²SCAN+U can choose the wrong magnetic order, or give one to a crystal that really has none."], "caution": "Some of these results are doubtful; see the notes after them.", "values": {"infrared_active_lines": 9, "strongest_line_cm-1": 363, "its_intensity_km_per_mol": 400, "total_intensity_km_per_mol": 1305, "highest_polar_longitudinal_frequency_cm-1": 549, "lines": [{"frequency_cm-1": 57, "symmetry": "B1g", "relative_intensity": null, "raman_active": true, "kinetic_energy": "F 100%"}, {"frequency_cm-1": 159, "symmetry": "B1u (∥ c)", "relative_intensity": 0, "raman_active": false, "kinetic_energy": "Ni 40%, Co 38%, F 22%"}, {"frequency_cm-1": 198, "symmetry": "B3u (∥ a)", "relative_intensity": 21, "raman_active": false, "kinetic_energy": "F 69%, Co 31%"}, {"frequency_cm-1": 206, "symmetry": "B2u (∥ b)", "relative_intensity": 23, "raman_active": false, "kinetic_energy": "F 79%, Ni 15%"}, {"frequency_cm-1": 235, "symmetry": "B1g", "relative_intensity": null, "raman_active": true, "kinetic_energy": "F 100%"}, {"frequency_cm-1": 276, "symmetry": "B2u (∥ b)", "relative_intensity": 4, "raman_active": false, "kinetic_energy": "Co 57%, Ni 42%"}, {"frequency_cm-1": 282, "symmetry": "B2g", "relative_intensity": null, "raman_active": true, "kinetic_energy": "F 100%", "motion": "stretches Co–F"}, {"frequency_cm-1": 290, "symmetry": "B3u (∥ a)", "relative_intensity": 3, "raman_active": false, "kinetic_energy": "Ni 59%, Co 30%"}, {"frequency_cm-1": 294, "symmetry": "B3g", "relative_intensity": null, "raman_active": true, "kinetic_energy": "F 100%", "motion": "stretches Ni–F"}, {"frequency_cm-1": 363, "symmetry": "B1u (∥ c)", "relative_intensity": 100, "raman_active": false, "kinetic_energy": "F 63%, Ni 27%", "motion": "stretches Ni–F"}, {"frequency_cm-1": 394, "symmetry": "B1u (∥ c)", "relative_intensity": 14, "raman_active": false, "kinetic_energy": "F 75%, Co 22%", "motion": "stretches Co–F"}, {"frequency_cm-1": 398, "symmetry": "Ag", "relative_intensity": null, "raman_active": true, "kinetic_energy": "F 100%", "motion": "stretches Co–F and Ni–F"}, {"frequency_cm-1": 423, "symmetry": "B2u (∥ b)", "relative_intensity": 79, "raman_active": false, "kinetic_energy": "F 81%", "motion": "stretches Co–F and Ni–F"}, {"frequency_cm-1": 432, "symmetry": "B3u (∥ a)", "relative_intensity": 83, "raman_active": false, "kinetic_energy": "F 81%", "motion": "stretches Ni–F and Co–F"}, {"frequency_cm-1": 526, "symmetry": "Ag", "relative_intensity": null, "raman_active": true, "kinetic_energy": "F 100%", "motion": "stretches Ni–F and Co–F"}]}, "structure": {"cell": {"a": 6.607, "b": 6.631, "c": 3.127}, "sites": [["Ni", "2a", 0, 0, 0], ["Co", "2c", 0.5, 0, 0.5], ["F", "4g", 0.3013, 0, 0], ["F", "4j", 0, 0.1943, 0.5]], "relaxed_in": "r²SCAN+U (U = 2.4 eV on Ni and 2.3 eV on Co)", "starting_structure": "a calculated one from the Alexandria database"}, "ground_state": {"method": "r²SCAN+U", "program": "dft", "energy_above_hull_meV_per_atom": 1, "magnetic_order": "ferrimagnetic"}, "notes_on_the_results": {"notes": ["The second strongest line, at 432 cm⁻¹, is 83% as strong as the strongest, so a small error could make them change places.", "The Born charges, as means over directions and each element's atoms, are 2.16 for Ni, 2.23 for Co and −1.10 for F. A line's dipole needn't follow from the mean Born charges, since their principal values run from −1.51 to −0.62 for F."]}, "run_times": {"this_property": ["r²SCAN+U finite-difference Γ-point phonons with their ground state (6 atoms, 128 k-points, spin-polarised): 59 s on 16 vCPUs (AMD EPYC).", "r²SCAN+U single point with Berry-phase polarisation, 11 runs (6 atoms, 200 k-points, spin-polarised): 8 to 57 s each on 4 vCPUs (AMD EPYC), summing to 3.8 min.", "HSE06 single point (6 atoms, 45 k-points, spin-polarised): 21 s on 16 vCPUs (AMD EPYC).", "HSE06 DFPT permittivity and Born charges with their ground state (6 atoms, 45 k-points, further k-points of its own for the field's response, spin-polarised): 42 s on 16 vCPUs (AMD EPYC).", "Together these used 48 vCPU-minutes."]}}